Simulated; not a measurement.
{"formula": "LiAg", "space_group": "Pm-3m", "property": "plasma frequency and Fermi velocity", "method": {"name": "r²SCAN", "program": "The DFT code and BoltzTraP2 26.3.1", "known_error": "In our tests on 28 metals, its plasma frequencies missed the measured ones by 13% in the median and were mostly too high, most of all in the magnets Fe and FeSn, at 1.7 and 2.6 times the measured."}, "notes": ["BoltzTraP2 interpolated the bands from 231 irreducible k-points. The sums over the Fermi surface are at 300 K, without spin–orbit coupling. The plasma frequency is Drude's, unscreened. All electrons are taken to have one mean free path λ, which isn't calculated. Correlations that make electrons heavier are left out.", "The remaining notes are on the crystal's structure and ground state.", "A real form can lie above another if it is made at high pressure or temperature. DFT can also misrank two forms, as r²SCAN puts rutile above anatase, and hcp Co above bcc."], "structure": {"cell": {"a": 3.143}, "sites": [["Li", "1a", 0, 0, 0], ["Ag", "1b", 0.5, 0.5, 0.5]], "relaxed_in": "r²SCAN", "starting_structure": "a measured one from the Crystallography Open Database"}, "values": {"plasma_frequency_eV": 7.75, "rms_fermi_velocity_1e5_m_per_s": 11.4, "resistivity_times_mean_free_path_1e-16_ohm_m2": 9.7}, "ground_state": {"method": "r²SCAN", "program": "dft", "energy_above_hull_meV_per_atom": 11, "magnetic_order": "none"}, "notes_on_the_results": {"notes": ["On their own k-mesh, these sums have 0.28 states per eV and atom at the Fermi level.", "The remaining notes are on the crystal's structure and ground state.", "The crystal lies 11 meV per atom above another structure of this formula, one from Alexandria in space group I4_1/amd."]}, "run_times": {"this_property": ["r²SCAN single point with band energies, 3 runs (2 atoms, 1,372 k-points): from 4 s (bands at 110 k-points) to 9 s (bands at 320 k-points) on 4 vCPUs (Intel Xeon), summing to 17 s.", "BoltzTraP2, band interpolation and Boltzmann transport, 2 runs (2 atoms, 2 bands): 5 s (110 irreducible k-points) and 6 s (231 irreducible k-points) on 4 vCPUs (AMD EPYC).", "Together these used 1.9 vCPU-minutes."]}}